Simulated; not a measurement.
{"formula": "Na4TlCe3S8", "space_group": "R-3m", "property": "relaxed structure and formation energy", "method": {"name": "r²SCAN", "program": "dft", "known_error": "On compounds other than oxides and halides in our tests, it missed measured formation enthalpies by 0.06 eV per atom and volumes by 1.6% on average. Its competing phases and elements may have used any of our builds. Put on one zero, their energies agreed within 0.13 meV per atom in nine of ten, but about one magnetic run in fifty ended in another state."}, "notes": ["A learned potential took the relaxation's first steps, and DFT finished it. No distortion of lower symmetry was looked for, except any that an order of spins or orbitals brings, so the crystal may be unstable against one.", "The values with spin–orbit coupling rest on a further run, with no atom moved and the spins started along c. All the others leave it out.", "The hull is built from a list of measured and predicted phases of these elements, in the same method. Most of those were relaxed by a learned potential and then loosely by DFT, which in a few left the potential's cell as it was.", "Without spin–orbit coupling, which lowers free atoms of Tl, Pb, Bi and Po, the cohesive energy is too high.", "The states at the Fermi level are averaged over about 0.1 eV.", "A label such as Na1 counts that element's sites, in the structure's order.", "The formation energy is relative to bcc Na, hcp Tl, fcc Ce and orthorhombic S₈.", "Our list of phases has no other structure of this formula, so none was compared.", "r²SCAN leaves the 4f electron of trivalent Ce at the Fermi level, which can make an insulator a metal. A partly filled 4f shell has several states in r²SCAN, and a calculation can end in one that is up to 0.1 eV per atom above the lowest.", "r²SCAN can give a metal moments that are too large, or that the real one lacks, and can choose the wrong order.", "The moment on Ce is the spin alone, without the orbital moment, which opposes the spin and is usually larger."], "caution": "Some of these results are doubtful; see the notes after them.", "values": {"formation_energy_eV_per_atom": -1.738, "energy_above_hull_meV_per_atom": 37, "cohesive_energy_eV_per_atom": 4.36, "band_gap_eV": 0.0, "states_at_fermi_level_per_eV_per_atom": 0.98, "unenhanced_sommerfeld_coefficient_mJ_per_K2_per_mol_of_atoms": 2.3, "density_g_per_cm3": 4.15, "volume_Å3_per_atom": 24.32, "magnetic_order": "ferrimagnetic", "kind_of_order_is_decided_in_this_method": false, "net_moment_μB_per_formula_unit": 0.74, "formation_energy_with_spin_orbit_eV_per_atom": -1.733, "band_gap_with_spin_orbit_eV": 0.0, "states_at_fermi_level_with_spin_orbit_per_eV_per_atom": 0.98, "dimensions_of_bonding": 3, "is_polar": false, "nearest_neighbours_Å": {"Ce–S": 2.82, "Tl–S": 2.89, "Na–S": 2.91}, "neighbours": {"Na1": "6 S at 2.91 Å [NaS₆ octahedron]", "Na2": "6 S (2 at 2.96 and 4 at 2.98 Å) [NaS₆ octahedron]", "Tl": "6 S at 2.89 Å [TlS₆ octahedron, angles 86 to 94°]", "Ce": "6 S (4 at 2.82 and 2 at 2.84 Å) [CeS₆ octahedron, angles 87 to 93°]", "S1": "3 Ce at 2.84 Å and 3 Na at 2.96 Å", "S2": "2 Ce at 2.82 Å, 1 Tl at 2.89 Å and 3 Na (1 at 2.91 and 2 at 2.98 Å)"}, "lowest_mixture_of_other_formulas": [{"formula": "Na2CeS3", "space_group": "C2/m", "share_of_atoms": 0.609, "formation_energy_eV_per_atom": -1.796, "structure_is_by_analogy": true}, {"formula": "NaCeS2", "space_group": "R-3m", "share_of_atoms": 0.188, "formation_energy_eV_per_atom": -2.094, "structure_is_from": "the Materials Project"}, {"formula": "Tl4CeS4", "space_group": "C2/m", "share_of_atoms": 0.141, "formation_energy_eV_per_atom": -1.025, "structure_is_from": "Alexandria"}, {"formula": "Ce3S5", "space_group": "Pnma", "share_of_atoms": 0.062, "formation_energy_eV_per_atom": -2.314, "structure_is_by_analogy": true}], "energy_above_that_mixture_meV_per_atom": 37}, "structure": {"cell": {"a": 8.23, "c": 19.9}, "sites": [["Na", "3a", 0, 0, 0], ["Na", "9e", 0.5, 0, 0], ["Tl", "3b", 0, 0, 0.5], ["Ce", "9d", 0.5, 0, 0.5], ["S", "6c", 0, 0, 0.2448], ["S", "18h", 0.1629, 0.8371, 0.0884]], "relaxed_in": "r²SCAN", "before_relaxation": {"source": "a calculated one from the Alexandria database", "space_group": "R-3m", "cell": {"a": 8.381, "c": 19.64}, "sites": [["Na", "3a", 0, 0, 0], ["Na", "9e", 0.5, 0, 0], ["Tl", "3b", 0, 0, 0.5], ["Ce", "9d", 0.5, 0, 0.5], ["S", "6c", 0, 0, 0.2442], ["S", "18h", 0.1527, 0.8473, 0.0907]]}}, "notes_on_the_results": {"notes": ["Through its 6 S, Na1 shares edges with 6 Na and 6 Ce, and corners with 6 Tl. Through its 6 S, Na2 shares edges with 6 Na, 2 Tl and 4 Ce, and corners with 6 Ce. Through its 6 S, Tl shares edges with 6 Na and 6 Ce, and corners with 6 Na. Through its 6 S, Ce shares edges with 6 Na, 2 Tl and 4 Ce, and corners with 6 Na.", "The magnetic order is undecided, since the lowest states are too close to rank with confidence.", "The magnetic order is in doubt, since the runs that ranked the orders may have filled the orbitals differently.", "Its Fermi level lies about 0.3 eV below a gap of about 0.5 eV, with 2 holes between them for every 16 atoms."]}, "run_times": {"relaxation_and_ground_state": ["The learned potential PET-MAD, first guess at the structure, which DFT may not use (16 atoms): 12 s on 4 vCPUs (Intel Xeon).", "r²SCAN single point, 2 runs (16 atoms): 8 s (5×5×5 k-mesh, light settings) and 11 s (3×3×3 k-mesh, spin-polarised) on 4 vCPUs (AMD EPYC).", "r²SCAN single point, 5 runs (spin-polarised): from 16 s (16 atoms, 5×5×5 k-mesh, light settings) to 5.5 min (32 atoms, 256 k-points) on 16 vCPUs, summing to 9.6 min.", "r²SCAN relaxation (16 atoms, 98 k-points, spin-polarised, 7 steps): 27 s on 16 vCPUs (Intel Xeon).", "r²SCAN single point, 5 runs (spin-polarised): from 27 s (16 atoms, 128 k-points, light settings) to 2.0 min (16 atoms, 8×8×8 k-mesh) on 16 vCPUs, summing to 5.0 min.", "r²SCAN single point with band energies (16 atoms, 8×8×8 k-mesh, bands at 150 k-points, spin-polarised): 1.9 min on 16 vCPUs (Intel Xeon).", "r²SCAN single point with density of states (16 atoms, 4×4×4 k-mesh, 8×8×8 k-mesh for the density of states, spin-polarised): 31 s on 16 vCPUs (Intel Xeon).", "r²SCAN+SOC single point with density of states (16 atoms, 4×4×4 k-mesh, 8×8×8 k-mesh for the density of states): 2.2 min on 16 vCPUs (Intel Xeon).", "Together these used 5.3 vCPU-hours."]}}